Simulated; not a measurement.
{"formula": "MnPd3", "space_group": "P6_3/mmc", "property": "magnetic ground state among collinear orders", "method": {"name": "r²SCAN", "program": "dft", "known_error": "On metals of V to Ni other than oxides and halides in our tests, it told rightly whether a magnet has a net moment or is an antiferromagnet in 82 of 96, made strong magnets' net moments 14% too large on average, and gave moments to 13 of 22 that have no magnetic order. Its competing phases and elements may have used any of our builds. Put on one zero, their energies agreed within 0.13 meV per atom in nine of ten, but about one magnetic run in fifty ended in another state."}, "notes": ["The moments are spins alone, and a site's is that within a sphere whose radius is about 0.4 of its atom's shortest bond.", "Moments that are too large can reverse the polarisation's sign, as they do in iron.", "In our tests r²SCAN made most magnetic metals' net moments too large, a few by over half. A weak moment can be several times too large, and even a large one may not be real."], "caution": "Some of these results are doubtful; see the notes after them.", "structure": {"cell": {"a": 5.539, "c": 4.493}, "sites": [["Mn", "2c", "1/3", "2/3", 0.25], ["Pd", "6h", 0.8326, 0.6652, 0.25]], "relaxed_in": "r²SCAN", "starting_structure": "a calculated one from the Alexandria database"}, "values": {"magnetic_order": "ferromagnetic", "kind_of_order_is_decided_in_this_method": true, "net_moment_μB_per_formula_unit": 5.04, "magnetisation_T": 0.98, "site_moments_μB": {"Mn": 4.2, "Pd": 0.26}, "spin_polarisation_at_fermi_level_percent": -68, "list_of_orders": [{"order": "parallel spins", "energy_meV_per_magnetic_atom": 0}, {"order": "spins opposed in half of the Mn–Mn pairs at 3.91 Å and 2/3 at 5.54 Å", "energy_meV_per_magnetic_atom": 17.8}, {"order": "spins opposed in 2/3 of the Mn–Mn pairs at 3.91 Å and 2/3 at 5.54 Å", "energy_meV_per_magnetic_atom": 20}, {"order": "spins opposed in 1/3 of the Mn–Mn pairs at 3.91 Å and 2/3 at 5.54 Å", "energy_meV_per_magnetic_atom": 29}, {"order": "spins opposed in all of the Mn–Mn pairs at 3.91 Å and none at 5.54 Å", "energy_meV_per_magnetic_atom": 53}]}, "measured": ["Measured on MnPd3 (tetragonal, I4/mmm): ordered moment 4.1 μB (for Mn, 77 K).", "Measured on Pd3Mn (phase not stated): ordered moment 0.2 μB (for Pd, neutron diffraction).", "Measured on Pd3Mn (phase not stated): ordered moment 4 μB (for Mn, neutron diffraction).", "Measured on MnPd3 (I4/mmm): ordered moment 4 μB (powder, for Mn, neutron diffraction)."], "ground_state": {"method": "r²SCAN", "program": "dft", "energy_above_hull_meV_per_atom": 23}, "notes_on_the_results": {"notes": ["By their coarse meshes of k-points, the list's energies can be several meV off.", "The polarisation is averaged over about 0.1 eV, and is negative since it favours the minority spin.", "The crystal lies 23 meV per atom above another structure of this formula, a measured one (COD 1523902) in space group I4/mmm.", "This is the lowest state found from six collinear starts. The list's distances and energies, per Mn, are from rougher runs with fewer k-points, on the structure relaxed from parallel spins. With the two compared states relaxed and with the full k-points, the best other state lies 11.3 meV per Mn higher. The list leaves out further states, from +32 up."]}}